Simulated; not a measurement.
{"formula": "VCr2AlB4", "space_group": "Pmmm", "property": "magnetic ground state among collinear orders", "method": {"name": "r²SCAN", "program": "dft", "known_error": "On metals of V to Ni other than oxides and halides in our tests, it told rightly whether a magnet has a net moment or is an antiferromagnet in 82 of 96, made strong magnets' net moments 14% too large on average, and gave moments to 13 of 22 that have no magnetic order. Its competing phases and elements may have used any of our builds. Put on one zero, their energies agreed within 0.13 meV per atom in nine of ten, but about one magnetic run in fifty ended in another state."}, "notes": ["The moments are spins alone, and a site's is that within a sphere whose radius is about 0.4 of its atom's shortest bond.", "Plain r²SCAN's moments in the antiferromagnetic metals that we tested were about right where the measured ones are large, but 1 to 2 μB too high where those are about 2 μB or less. Plain r²SCAN also gives moments, small or large, to many metals that have no magnetic order."], "caution": "Some of these results are doubtful; see the notes after them.", "values": {"magnetic_order": "antiferromagnetic", "kind_of_order_is_decided_in_this_method": true, "net_moment_μB_per_formula_unit": 0.0, "site_moments_μB": {"Cr": [1.2, -1.2]}, "list_of_orders": [{"order": "the ground state's order (spins opposed in all of the Cr–Cr pairs at 2.94 Å, all at 3.24 Å and all at 4.84 Å)", "energy_meV_per_magnetic_atom": -24}, {"order": "spins opposed in half of the Cr–Cr pairs at 2.94 Å, all at 3.24 Å and none at 4.84 Å (0.6 μB on Cr)", "energy_meV_per_magnetic_atom": -9.5}, {"order": "spins opposed in half of the Cr–Cr pairs at 2.94 Å, none at 3.24 Å and none at 4.84 Å (0.5 μB on Cr)", "energy_meV_per_magnetic_atom": -7.5}, {"order": "spins opposed in half of the Cr–Cr pairs at 2.94 Å, all at 3.24 Å and none at 4.84 Å (0.7 μB on Cr)", "energy_meV_per_magnetic_atom": -4.9}, {"order": "parallel spins (0.3 μB on Cr)", "energy_meV_per_magnetic_atom": 0}]}, "structure": {"cell": {"a": 2.944, "b": 2.972, "c": 8.084}, "sites": [["V", "1a", 0, 0, 0], ["Cr", "2s", 0.5, 0, 0.301], ["Al", "1g", 0, 0.5, 0.5], ["B", "2r", 0, 0.5, 0.2213], ["B", "2t", 0.5, 0.5, 0.108]], "relaxed_in": "r²SCAN", "starting_structure": "a calculated one, made by putting other elements into a structure from the Materials Project or the Crystallography Open Database and relaxing it with the learned potential PET-OMat"}, "ground_state": {"method": "r²SCAN", "program": "dft", "energy_above_hull_meV_per_atom": 0}, "notes_on_the_results": {"notes": ["By their coarse meshes of k-points, the list's energies can be several meV off.", "Spins are opposed in all of the Cr–Cr pairs at 2.94 Å and in all at 2.97 Å. The spins form alternating (112) layers, 1.9 Å apart.", "This is the lowest state found from 22 collinear starts. The list's distances and energies, per Cr, are from rougher runs with fewer k-points, on the structure relaxed from parallel spins. With the two compared states relaxed and with the full k-points, this state lies 28 meV per Cr below the state whose large Cr spins are parallel. The list leaves out further states, from −4.1 up."]}}